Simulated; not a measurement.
{"formula": "Ca2NiPt3Ga4", "space_group": "P-4m2", "property": "Bader charges", "method": {"name": "r²SCAN, with Bader's analysis of the density", "program": "our DFT code", "known_error": "In our tests on over 100 crystals, our DFT code's and VASP's mean charges of an element differed by 0.01 e in the median, and by about 0.3 e at most, in perchlorates, where our DFT code's match a calculation with all the electrons."}, "notes": ["Sites are numbered by element in the order of the structure's list, and are given only where an element's atoms differ by 0.05 e or more.", "A Bader charge is not an oxidation state: in a salt it's usually smaller, and in an alloy it also counts how the atoms share the space.", "Our own script averages the atoms' charges, and gives any maximum of the density on a bond between two like atoms of a non-metal or metalloid to those atoms.", "Electrons between the atoms, as in an electride, count as an atom's unless the density has a maximum there.", "The values leave out spin–orbit coupling."], "caution": "The crystal's structure or ground state is in some doubt; see the notes after the results.", "structure": {"cell": {"a": 4.159, "c": 10.528}, "sites": [["Ca", "2g", 0, 0.5, 0.2447], ["Ni", "1a", 0, 0, 0], ["Pt", "1b", 0.5, 0.5, 0], ["Pt", "2g", 0, 0.5, 0.6384], ["Ga", "1c", 0.5, 0.5, 0.5], ["Ga", "1d", 0, 0, 0.5], ["Ga", "2g", 0, 0.5, 0.8752]], "relaxed_in": "r²SCAN", "starting_structure": "a calculated one from the Alexandria database"}, "values": {"mean_charges_e": {"Ca": 1.46, "Ni": -0.24, "Pt": -1.43, "Ga": 0.4}, "charges_of_unlike_sites_e": {"Pt1": -1.23, "Pt2": -1.53, "Ga1": 0.54, "Ga2": 0.55, "Ga3": 0.27}, "mean_basin_volumes_Å3": {"Ca": 13.5, "Ni": 15.8, "Pt": 26.4, "Ga": 15.0}}, "ground_state": {"method": "r²SCAN", "program": "our DFT code", "energy_above_hull_meV_per_atom": 17, "magnetic_order": "ferromagnetic", "kind_of_order_is_decided_in_this_method": false}, "notes_on_the_results": {"notes": ["The remaining notes are on the crystal's structure and ground state.", "The magnetic order is undecided, since the lowest states are too close to rank with confidence. DFT often gives a metal weak moments that the real one lacks, so this one's may not be real."]}, "run_times": {"this_property": ["Our DFT code, r²SCAN single point with Bader charges (10 atoms, 576 k-points, spin-polarised): 2.4 min on 16 vCPUs (AMD EPYC)."]}}